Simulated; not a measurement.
{"material": "TaRh₃ on GaN(000-1)", "family": "contacts to nitride semiconductors", "design": {"semiconductor": "GaN", "face": "(000-1)", "contact": "TaRh3"}, "name": "TaRh₃ on GaN(000-1)", "semiconductor": "GaN", "semiconductor_face": "(000-1)", "contact": "TaRh3", "contact_structure": "relaxed from COD 1537859", "contact_space_group": "Pm-3m", "spin": "none, so any magnetic order is left out", "terminating_element": null, "segregated_element": null, "method": "Periodic cells of alternating semiconductor and contact, each with two interfaces and its own orientation of the contact, which takes the strain. The learned potential PET-MAD chose each cell's endings and arrangement. Our DFT code then relaxed all but the semiconductor's middle in r²SCAN (PAW, 480 eV). A barrier joins r²SCAN's Fermi level to the bulk's HSE06 band edges through the electrostatic potential in that middle, with spin–orbit coupling in the valence edge. It is the named face's, and the interface energy is the mean of that face's and the opposite one's. The interface energy is against the bulk semiconductor and the strained contact, whose strain energy is the learned potential's, at the chemical potentials given, which are in the middle of any range that is left free, and against the pure element for any added atoms. That with no reservoir has each cell at the potentials that favour it least, of those that the two crystals allow. A relaxation has settled once its forces are under 0.12 eV/Å and the next step promises under 0.03 eV, or once they are under 0.35 eV/Å and two steps have gained under 0.03 eV.", "check_against_measurements": {"summary": "This method failed its comparison with measurements on such contacts. Against published electron barriers of 13 contacts on GaN and AlN, it was 1.16 eV off (root mean square), though studies of n-type and p-type layers differ by more than that among themselves. Within one study, the difference between two contacts was 1.00 eV off, which is worse than the 0.42 eV of predicting none. AlGaN₂, BN, most compounds and interface energies are unchecked. That comparison came before the search was made to favour stoichiometric faces, and a rerun of most of its cases was still worse than predicting none. The calculated gaps of GaN and AlN are 3.15 and 5.61 eV, against a measured 3.43 (Liu et al., MRS Proceedings) and 6.02 (Physical Review B 82, 075208, 2010). So these values are this method's, and aren't known to be a real contact's.", "properties": {}}, "notes": ["on this polar face the barrier is rough, as the potential's slope in the semiconductor's middle is followed in a straight line to the face", "every interface is clean and at 0 K; the search lets the outer 3 to 4 Å of each crystal mix, which for a reactive metal can take up most or all of the contact, as that may be only 11 Å thick", "the search is short and can miss the lowest arrangement, and the barriers have no image lowering or band bending", "the k-mesh is shifted to leave out the zone's centre, so states at a band's very edge aren't sampled; a negative barrier means that the Fermi level lies in the band, and its size is rough", "VASP supplied the band edges' small steps from the k-mesh to the true extrema, and the spin–orbit shift", "in choosing the cells, any more or less N than a stoichiometric face has was priced at whichever end of the semiconductor's range of chemical potentials favours it least", "the search could add or remove outer atoms, so the element that meets the contact needn't be the one that usually ends this face"], "electron_barrier_eV": 1.24, "hole_barrier_eV": 1.91, "hse06_band_gap_eV": 3.15, "interface_energy_J_per_m2": 1.83, "interface_energy_with_no_reservoir_J_per_m2": 2.09, "values_are": "means over the cells", "cells_without_a_result": 0, "barrier_standard_error_eV": 0.32, "barrier_standard_error_is": "from these cells' scatter", "chemical_potentials_against_the_elements_eV": {"Ga": -0.65, "N": -0.65, "Ta": -1.3, "Rh": -0.43}, "cells": [{"contact_face": "(111)", "contact_strains_percent": [1.1, 1.1], "area_angstrom2": 26.4, "formula": "Ga26N24Rh19Ta6", "electron_barrier_eV": 1.56, "hole_barrier_eV": 1.59, "interface_energy_J_per_m2": 1.57, "rough_electron_barrier_at_the_opposite_face_eV": 1.64, "k_mesh": [6, 6, 1], "largest_force_eV_per_angstrom": 0.081, "relaxation_settled": true, "thickest_mixed_layer_angstrom": 0.0, "contact_atoms": 25, "contact_atoms_over_3.6_angstrom_from_the_semiconductors": 17, "structure_from_the_learned_potential": {"lattice_angstrom": [[4.783, 2.761, 0.0], [-4.783, 2.761, 0.0], [-1.291, -0.77, 36.279]], "species": ["Ta", "Rh", "Rh", "Rh", "Rh", "Rh", "Rh", "Ta", "N", "Ga", "Ga", "Ga", "N", "N", "Ga", "Ga", "Ga", "N", "N", "N", "Ga", "Ga", "Ga", "N", "N", "N", "Ga", "Ga", "Ga", "N", "N", "N", "Ga", "Ga", "Ga", "N", "N", "N", "Ga", "Ga", "Ga", "N", "N", "N", "Ga", "Ga", "Ga", "N", "N", "N", "Ga", "Ga", "Ga", "N", "N", "N", "Rh", "Ga", "Ga", "Rh", "Rh", "Rh", "Ta", "Rh", "Rh", "Rh", "Ta", "Rh", "Rh", "Rh", "Ta", "Rh", "Rh", "Rh", "Ta"], "cartesian_positions_angstrom": [[-0.01, 3.695, -15.206], [-0.002, 0.92, -15.328], [-2.396, 2.317, -15.326], [2.372, 2.308, -15.327], [-0.804, 2.304, -13.119], [-0.811, 5.074, -13.119], [1.591, 3.69, -13.117], [1.586, 0.925, -13.208], [1.594, 0.917, -10.123], [-0.012, 5.484, -10.738], [-1.558, 2.763, -10.734], [1.576, 2.786, -10.735], [3.19, 3.678, -10.054], [0.001, 3.678, -9.997], [-1.593, 0.917, -8.098], [0.001, 3.678, -8.07], [1.595, 0.917, -8.118], [1.6, 2.749, -7.463], [4.787, 2.766, -7.463], [-1.603, 2.758, -7.463], [-1.598, 2.76, -5.507], [0.003, 0.003, -5.507], [1.597, 2.756, -5.507], [-3.188, 3.68, -4.868], [3.188, 3.679, -4.873], [-0.001, 3.68, -4.876], [-3.188, 3.682, -2.917], [3.188, 3.682, -2.917], [0.0, 3.682, -2.917], [-1.594, 2.761, -2.277], [0.0, 0.0, -2.277], [1.594, 2.761, -2.277], [-1.594, 2.761, -0.32], [0.0, 0.0, -0.32], [1.594, 2.761, -0.32], [-3.188, 3.682, 0.32], [3.188, 3.682, 0.32], [0.0, 3.682, 0.32], [-3.188, 3.682, 2.277], [3.188, 3.682, 2.277], [0.0, 3.682, 2.277], [-1.594, 2.761, 2.917], [0.0, 0.0, 2.917], [1.594, 2.761, 2.917], [-1.593, 2.76, 4.863], [-0.003, 0.006, 4.866], [1.598, 2.766, 4.87], [-3.186, 3.679, 5.501], [3.192, 3.688, 5.525], [-0.005, 3.686, 5.5], [1.606, 0.938, 7.445], [0.014, 3.681, 7.445], [-1.601, 0.923, 7.49], [1.604, 2.768, 8.059], [0.007, 5.519, 8.089], [-1.596, 2.774, 8.112], [0.999, 2.448, 10.046], [-4.595, 2.79, 10.015], [-1.488, 2.907, 10.054], [-0.494, 4.26, 11.996], [-2.972, 2.946, 11.992], [-0.535, 1.514, 12.074], [1.981, 2.971, 12.178], [1.096, 4.302, 14.289], [1.099, 1.537, 14.298], [3.521, 2.896, 14.325], [-1.338, 2.903, 14.204], [0.29, 2.918, 16.499], [-2.096, 4.291, 16.513], [-2.095, 1.536, 16.504], [-4.485, 2.921, 16.563], [-2.889, 2.922, 18.738], [-0.512, 1.533, 18.731], [-0.495, 4.288, 18.734], [1.883, 2.914, 18.67]]}, "structure_relaxed_in_r2scan": {"lattice_angstrom": [[4.783, 2.761, 0.0], [-4.783, 2.761, 0.0], [-1.301, -0.778, 36.258]], "species": ["Ta", "Rh", "Rh", "Rh", "Rh", "Rh", "Rh", "Ta", "N", "Ga", "Ga", "Ga", "N", "N", "Ga", "Ga", "Ga", "N", "N", "N", "Ga", "Ga", "Ga", "N", "N", "N", "Ga", "Ga", "Ga", "N", "N", "N", "Ga", "Ga", "Ga", "N", "N", "N", "Ga", "Ga", "Ga", "N", "N", "N", "Ga", "Ga", "Ga", "N", "N", "N", "Ga", "Ga", "Ga", "N", "N", "N", "Rh", "Ga", "Ga", "Rh", "Rh", "Rh", "Ta", "Rh", "Rh", "Rh", "Ta", "Rh", "Rh", "Rh", "Ta", "Rh", "Rh", "Rh", "Ta"], "cartesian_positions_angstrom": [[-0.016, 3.685, -15.198], [-0.007, 0.923, -15.336], [-2.4, 2.299, -15.334], [2.382, 2.309, -15.334], [-0.81, 2.297, -13.118], [-0.807, 5.069, -13.116], [1.587, 3.685, -13.119], [1.599, 0.925, -13.235], [1.594, 0.922, -10.117], [-0.013, 5.489, -10.74], [-1.559, 2.766, -10.74], [1.57, 2.791, -10.744], [3.188, 3.681, -10.053], [-0.001, 3.682, -9.993], [-1.595, 0.919, -8.103], [-0.001, 3.681, -8.075], [1.594, 0.92, -8.126], [1.599, 2.751, -7.459], [4.788, 2.771, -7.459], [-1.606, 2.76, -7.459], [-1.6, 2.761, -5.508], [0.002, 0.004, -5.508], [1.597, 2.756, -5.508], [-3.188, 3.681, -4.864], [3.188, 3.681, -4.868], [-0.0, 3.681, -4.874], [-3.188, 3.682, -2.917], [3.188, 3.682, -2.917], [0.0, 3.682, -2.917], [-1.594, 2.761, -2.277], [0.0, 0.0, -2.277], [1.594, 2.761, -2.277], [-1.594, 2.761, -0.32], [0.0, 0.0, -0.32], [1.594, 2.761, -0.32], [-3.188, 3.682, 0.32], [3.188, 3.682, 0.32], [0.0, 3.682, 0.32], [-3.188, 3.682, 2.277], [3.188, 3.682, 2.277], [0.0, 3.682, 2.277], [-1.594, 2.761, 2.917], [0.0, 0.0, 2.917], [1.594, 2.761, 2.917], [-1.591, 2.759, 4.866], [-0.001, 0.004, 4.871], [1.601, 2.766, 4.878], [-3.183, 3.678, 5.497], [3.196, 3.69, 5.521], [-0.004, 3.686, 5.499], [1.609, 0.942, 7.449], [0.019, 3.679, 7.452], [-1.599, 0.922, 7.493], [1.607, 2.768, 8.045], [0.01, 5.52, 8.09], [-1.594, 2.774, 8.125], [1.002, 2.476, 10.065], [-4.567, 2.782, 10.012], [-1.498, 2.903, 10.069], [-0.525, 4.26, 12.004], [-2.995, 2.939, 12.006], [-0.554, 1.516, 12.077], [1.945, 2.962, 12.186], [1.096, 4.304, 14.291], [1.108, 1.525, 14.299], [3.508, 2.91, 14.315], [-1.331, 2.901, 14.192], [0.291, 2.911, 16.489], [-2.097, 4.284, 16.506], [-2.096, 1.539, 16.499], [-4.488, 2.913, 16.552], [-2.892, 2.905, 18.731], [-0.509, 1.536, 18.719], [-0.507, 4.283, 18.718], [1.889, 2.909, 18.662]]}}, {"contact_face": "(100)", "contact_strains_percent": [1.1, -2.8], "area_angstrom2": 44.0, "formula": "Ga45N45Rh36Ta12", "electron_barrier_eV": 0.93, "hole_barrier_eV": 2.23, "interface_energy_J_per_m2": 2.09, "rough_electron_barrier_at_the_opposite_face_eV": 1.41, "k_mesh": [6, 4, 1], "largest_force_eV_per_angstrom": 0.061, "relaxation_settled": true, "thickest_mixed_layer_angstrom": 0.0, "contact_atoms": 48, "contact_atoms_over_3.6_angstrom_from_the_semiconductors": 36, "structure_from_the_learned_potential": {"lattice_angstrom": [[4.783, 2.761, 0.0], [-6.377, 5.523, 0.0], [2.166, -0.021, 39.187]], "species": ["Rh", "Rh", "Rh", "Ta", "Ta", "Ta", "Rh", "Rh", "Rh", "Rh", "Rh", "Rh", "Ga", "Ga", "Ga", "Ga", "Ga", "N", "N", "N", "N", "N", "Ga", "Ga", "Ga", "Ga", "Ga", "N", "N", "N", "N", "N", "Ga", "Ga", "Ga", "Ga", "Ga", "N", "N", "N", "N", "N", "Ga", "Ga", "Ga", "Ga", "Ga", "N", "N", "N", "N", "N", "Ga", "Ga", "Ga", "Ga", "Ga", "N", "N", "N", "N", "N", "Ga", "Ga", "Ga", "Ga", "Ga", "N", "N", "N", "N", "N", "Ga", "Ga", "Ga", "Ga", "Ga", "N", "N", "N", "N", "N", "Ga", "Ga", "Ga", "Ga", "Ga", "N", "N", "N", "N", "N", "Ga", "Ga", "Ga", "Ga", "Ga", "N", "N", "N", "N", "N", "Ta", "Rh", "Ta", "Ta", "Rh", "Rh", "Rh", "Rh", "Rh", "Rh", "Rh", "Rh", "Rh", "Rh", "Rh", "Ta", "Ta", "Ta", "Rh", "Rh", "Rh", "Rh", "Rh", "Rh", "Rh", "Rh", "Rh", "Ta", "Ta", "Ta", "Rh", "Rh", "Rh", "Rh", "Rh", "Rh"], "cartesian_positions_angstrom": [[1.537, 2.777, -14.837], [-1.099, 7.376, -14.797], [-2.172, 3.714, -14.793], [0.22, 5.075, -14.791], [-3.506, 6.011, -14.787], [-0.841, 1.402, -14.736], [2.051, 4.603, -12.95], [3.381, 2.302, -12.951], [-4.039, 4.162, -12.927], [1.008, 0.938, -12.942], [-1.642, 5.535, -12.925], [-0.313, 3.234, -12.939], [1.609, 2.767, -10.825], [0.007, 5.511, -10.741], [-1.586, 8.262, -10.735], [-3.192, 5.527, -10.731], [-1.606, 2.771, -10.726], [0.013, 3.679, -10.068], [1.602, 0.928, -10.067], [3.196, 3.682, -10.061], [-1.591, 6.432, -10.042], [-3.194, 3.681, -10.039], [3.187, 3.677, -8.103], [1.594, 0.924, -8.1], [0.006, 3.676, -8.099], [-1.594, 6.437, -8.082], [-3.192, 3.68, -8.08], [-1.592, 2.758, -7.468], [0.001, -0.002, -7.468], [-3.193, 5.522, -7.46], [-0.001, 5.514, -7.459], [1.595, 2.759, -7.464], [-3.19, 5.523, -5.504], [-1.592, 2.76, -5.509], [0.0, 5.519, -5.503], [0.001, 0.001, -5.509], [1.596, 2.761, -5.507], [-4.784, 6.443, -4.872], [-3.188, 3.68, -4.873], [-1.594, 6.442, -4.873], [3.189, 3.681, -4.873], [0.0, 3.679, -4.872], [-4.783, 6.443, -2.917], [-3.188, 3.682, -2.917], [-1.594, 6.443, -2.917], [3.188, 3.682, -2.917], [0.0, 3.682, -2.917], [-3.188, 5.522, -2.277], [-1.594, 2.761, -2.277], [0.0, 5.522, -2.277], [0.0, 0.0, -2.277], [1.594, 2.761, -2.277], [-3.188, 5.522, -0.32], [-1.594, 2.761, -0.32], [0.0, 5.522, -0.32], [0.0, 0.0, -0.32], [1.594, 2.761, -0.32], [-4.783, 6.443, 0.32], [-3.188, 3.682, 0.32], [-1.594, 6.443, 0.32], [3.188, 3.682, 0.32], [0.0, 3.682, 0.32], [-4.783, 6.443, 2.277], [-3.188, 3.682, 2.277], [-1.594, 6.443, 2.277], [3.188, 3.682, 2.277], [0.0, 3.682, 2.277], [-3.188, 5.522, 2.917], [-1.594, 2.761, 2.917], [0.0, 5.522, 2.917], [0.0, 0.0, 2.917], [1.594, 2.761, 2.917], [-3.189, 5.533, 4.862], [-1.594, 2.764, 4.855], [-0.005, 5.532, 4.862], [0.006, -0.002, 4.862], [1.598, 2.755, 4.862], [-4.784, 6.437, 5.538], [-3.188, 3.691, 5.5], [-1.602, 6.448, 5.538], [3.195, 3.681, 5.499], [0.003, 3.686, 5.49], [0.015, 3.694, 7.418], [3.2, 3.675, 7.43], [-3.192, 3.702, 7.43], [-4.788, 6.428, 7.492], [-1.613, 6.45, 7.492], [-1.595, 2.764, 8.05], [1.606, 2.77, 8.071], [0.01, 5.534, 8.071], [4.759, 2.768, 8.172], [-3.197, 5.504, 8.174], [-1.516, 2.809, 9.948], [1.61, 2.821, 9.996], [0.057, 5.512, 9.996], [4.758, 2.777, 10.141], [-3.191, 5.499, 10.144], [0.023, 3.698, 10.577], [1.58, 0.997, 10.667], [-1.538, 6.4, 10.67], [3.121, 3.774, 10.799], [-3.144, 3.582, 10.8], [-2.496, 2.245, 12.573], [-0.005, 3.688, 12.68], [1.374, 1.307, 12.703], [-1.368, 6.059, 12.704], [3.709, 2.824, 12.76], [-3.676, 4.571, 12.765], [-3.185, 6.449, 14.604], [-5.578, 5.066, 14.604], [-1.854, 4.123, 14.619], [-0.545, 1.859, 14.618], [1.836, 3.227, 14.632], [0.523, 5.504, 14.635], [-3.728, 4.606, 16.572], [-0.009, 3.679, 16.574], [3.716, 2.757, 16.572], [-1.336, 5.97, 16.605], [-2.399, 2.302, 16.603], [1.31, 1.388, 16.605], [0.524, 5.52, 18.521], [-0.538, 1.839, 18.524], [-3.195, 6.442, 18.519], [-5.586, 5.06, 18.519], [-1.867, 4.14, 18.523], [1.852, 3.218, 18.523], [-3.726, 4.599, 20.473], [-0.008, 3.682, 20.474], [3.713, 2.76, 20.475], [-1.338, 5.986, 20.5], [-2.398, 2.298, 20.505], [1.319, 1.378, 20.494], [0.524, 5.521, 22.416], [-0.536, 1.842, 22.416], [-3.198, 6.437, 22.412], [-5.583, 5.059, 22.417], [-1.865, 4.139, 22.416], [1.849, 3.218, 22.412]]}, "structure_relaxed_in_r2scan": {"lattice_angstrom": [[4.783, 2.761, 0.0], [-6.377, 5.523, 0.0], [2.101, -0.072, 39.16]], "species": ["Rh", "Rh", "Rh", "Ta", "Ta", "Ta", "Rh", "Rh", "Rh", "Rh", "Rh", "Rh", "Ga", "Ga", "Ga", "Ga", "Ga", "N", "N", "N", "N", "N", "Ga", "Ga", "Ga", "Ga", "Ga", "N", "N", "N", "N", "N", "Ga", "Ga", "Ga", "Ga", "Ga", "N", "N", "N", "N", "N", "Ga", "Ga", "Ga", "Ga", "Ga", "N", "N", "N", "N", "N", "Ga", "Ga", "Ga", "Ga", "Ga", "N", "N", "N", "N", "N", "Ga", "Ga", "Ga", "Ga", "Ga", "N", "N", "N", "N", "N", "Ga", "Ga", "Ga", "Ga", "Ga", "N", "N", "N", "N", "N", "Ga", "Ga", "Ga", "Ga", "Ga", "N", "N", "N", "N", "N", "Ga", "Ga", "Ga", "Ga", "Ga", "N", "N", "N", "N", "N", "Ta", "Rh", "Ta", "Ta", "Rh", "Rh", "Rh", "Rh", "Rh", "Rh", "Rh", "Rh", "Rh", "Rh", "Rh", "Ta", "Ta", "Ta", "Rh", "Rh", "Rh", "Rh", "Rh", "Rh", "Rh", "Rh", "Rh", "Ta", "Ta", "Ta", "Rh", "Rh", "Rh", "Rh", "Rh", "Rh"], "cartesian_positions_angstrom": [[1.587, 2.815, -14.825], [-1.028, 7.426, -14.78], [-2.107, 3.762, -14.77], [0.274, 5.116, -14.771], [-3.447, 6.048, -14.768], [-0.768, 1.454, -14.67], [2.109, 4.634, -12.932], [3.435, 2.356, -12.936], [-3.972, 4.204, -12.882], [1.096, 0.994, -12.894], [-1.581, 5.596, -12.883], [-0.229, 3.298, -12.875], [1.62, 2.774, -10.848], [-0.002, 5.524, -10.745], [-1.598, 8.253, -10.753], [-3.186, 5.512, -10.73], [-1.625, 2.762, -10.737], [0.007, 3.68, -10.086], [1.601, 0.924, -10.08], [3.194, 3.68, -10.046], [-1.6, 6.429, -10.027], [-3.203, 3.675, -10.02], [3.177, 3.671, -8.109], [1.583, 0.919, -8.119], [-0.005, 3.67, -8.12], [-1.606, 6.429, -8.084], [-3.206, 3.674, -8.08], [-1.6, 2.755, -7.462], [-0.006, -0.006, -7.461], [-3.207, 5.519, -7.451], [-0.012, 5.504, -7.45], [1.582, 2.754, -7.463], [-3.199, 5.52, -5.504], [-1.597, 2.756, -5.512], [-0.007, 5.513, -5.504], [-0.005, -0.002, -5.512], [1.587, 2.757, -5.513], [-4.79, 6.441, -4.864], [-3.194, 3.677, -4.867], [-1.6, 6.44, -4.866], [3.182, 3.677, -4.868], [-0.005, 3.675, -4.863], [-4.783, 6.443, -2.917], [-3.188, 3.682, -2.917], [-1.594, 6.443, -2.917], [3.188, 3.682, -2.917], [0.0, 3.682, -2.917], [-3.188, 5.522, -2.277], [-1.594, 2.761, -2.277], [0.0, 5.522, -2.277], [0.0, 0.0, -2.277], [1.594, 2.761, -2.277], [-3.188, 5.522, -0.32], [-1.594, 2.761, -0.32], [0.0, 5.522, -0.32], [0.0, 0.0, -0.32], [1.594, 2.761, -0.32], [-4.783, 6.443, 0.32], [-3.188, 3.682, 0.32], [-1.594, 6.443, 0.32], [3.188, 3.682, 0.32], [0.0, 3.682, 0.32], [-4.783, 6.443, 2.277], [-3.188, 3.682, 2.277], [-1.594, 6.443, 2.277], [3.188, 3.682, 2.277], [0.0, 3.682, 2.277], [-3.188, 5.522, 2.917], [-1.594, 2.761, 2.917], [0.0, 5.522, 2.917], [0.0, 0.0, 2.917], [1.594, 2.761, 2.917], [-3.189, 5.531, 4.868], [-1.592, 2.764, 4.864], [-0.004, 5.531, 4.87], [0.006, -0.002, 4.868], [1.598, 2.756, 4.871], [-4.783, 6.438, 5.527], [-3.186, 3.691, 5.494], [-1.601, 6.448, 5.526], [3.196, 3.682, 5.495], [0.004, 3.686, 5.489], [0.014, 3.693, 7.433], [3.204, 3.676, 7.44], [-3.189, 3.702, 7.439], [-4.784, 6.432, 7.492], [-1.607, 6.454, 7.492], [-1.595, 2.765, 8.04], [1.609, 2.767, 8.058], [0.009, 5.538, 8.057], [4.772, 2.768, 8.16], [-3.191, 5.516, 8.156], [-1.526, 2.807, 9.963], [1.616, 2.822, 10.005], [0.058, 5.519, 10.004], [4.765, 2.791, 10.15], [-3.177, 5.498, 10.142], [0.025, 3.702, 10.541], [1.593, 1.0, 10.694], [-1.536, 6.405, 10.695], [3.138, 3.772, 10.758], [-3.143, 3.603, 10.754], [-2.439, 2.269, 12.646], [-0.017, 3.676, 12.655], [1.355, 1.315, 12.742], [-1.371, 6.037, 12.742], [3.7, 2.809, 12.738], [-3.693, 4.553, 12.739], [-3.195, 6.439, 14.625], [-5.586, 5.058, 14.618], [-1.868, 4.12, 14.64], [-0.556, 1.843, 14.644], [1.834, 3.221, 14.64], [0.521, 5.502, 14.651], [-3.73, 4.593, 16.596], [-0.018, 3.671, 16.595], [3.702, 2.754, 16.595], [-1.34, 5.97, 16.606], [-2.404, 2.294, 16.604], [1.312, 1.375, 16.607], [0.517, 5.513, 18.539], [-0.545, 1.831, 18.541], [-3.201, 6.437, 18.538], [-5.593, 5.054, 18.53], [-1.874, 4.134, 18.535], [1.845, 3.212, 18.534], [-3.734, 4.595, 20.48], [-0.014, 3.672, 20.482], [3.708, 2.754, 20.484], [-1.34, 5.977, 20.5], [-2.402, 2.293, 20.504], [1.314, 1.372, 20.494], [0.514, 5.515, 22.422], [-0.543, 1.835, 22.432], [-3.196, 6.433, 22.42], [-5.585, 5.056, 22.436], [-1.874, 4.127, 22.427], [1.842, 3.217, 22.426]]}}], "notes_on_the_results": {"notes": ["the search could add or remove atoms at the chemical potentials given, as if from a reservoir, and the interface energy includes what that gained; had the two crystals been their only source, with pure elements left over, the same cells would give 2.09 J/m², or less if those elements reacted in turn"]}, "run_times": ["structure search with the learned potential PET-MAD, 2 runs (75 to 138 atoms): 520 to 767 s each on 16 vCPUs (AMD EPYC).", "r²SCAN relaxation in our DFT code, 2 runs (75 to 138 atoms): 105 to 371 s each on 16 vCPUs (AMD EPYC).", "r²SCAN single point in our DFT code (75 atoms): 231 s on 16 vCPUs (AMD EPYC).", "r²SCAN single point in our DFT code (138 atoms): 280 s on 16 vCPUs (AMD EPYC)."]}